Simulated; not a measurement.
{"formula": "Sc3C2Br", "space_group": "P6_3/mmc", "property": "refractive index and optical absorption", "method": {"name": "r²SCAN by independent particles, moved to HSE06's gap, without excitons, local fields, phonons or spin–orbit coupling", "program": "dft", "known_error": "In our tests on 54 crystals with direct gaps over 1.2 eV, it missed the refractive index measured below the gap by 3% on average, while Abbe numbers were about a quarter too high, and absorption near the edge was often only half the measured."}, "notes": ["The onsets share the error of HSE06's gap. In our tests on 150 semiconductors to which it gave 1 to 4 eV, HSE06 missed the measured gap by 0.3 eV on average, and was up to about 1 eV too narrow in ionic ones.", "The remaining notes are on the crystal's structure and ground state.", "In an intermetallic compound, boride, carbide or silicide of a transition metal, the gap in r²SCAN can be too wide as well as too narrow."], "caution": "Some of these results are doubtful; see the notes after them.", "values": {"refractive_index_at_long_wavelengths": 3.23, "electronic_permittivity": 10.4, "refractive_index_at_589_nm": 3.36, "refractive_index_at_589_nm_by_polarisation": {"across c": 3.16, "along c": 3.81}, "birefringence_at_long_wavelengths": 0.289, "birefringence_at_589_nm": 0.647, "abbe_number": null, "onset_of_direct_absorption_at_1_per_μm_eV": 1.37, "onset_above_band_gap_eV": 0.07, "onset_of_direct_absorption_at_10_per_μm_eV": 1.5, "direct_absorption_at_589_nm_per_μm": 12, "efficiency_of_an_ideal_solar_cell_0.5_μm_thick_by_direct_absorption_percent": 31.3}, "structure": {"cell": {"a": 3.431, "c": 18.541}, "sites": [["Sc", "2a", 0, 0, 0], ["Sc", "4f", "1/3", "2/3", 0.1319], ["C", "4f", "1/3", "2/3", 0.578], ["Br", "2b", 0, 0, 0.25]], "relaxed_in": "r²SCAN", "starting_structure": "a guess, made by putting other elements into another crystal's structure, and relaxing or resizing it with learned potentials"}, "ground_state": {"method": "r²SCAN", "program": "dft", "energy_above_hull_meV_per_atom": 0, "magnetic_order": "none"}, "notes_on_the_results": {"notes": ["Every transition is moved up by 0.51 eV, which makes the least direct gap 1.37 eV, as in HSE06. The band gap in HSE06 is 1.30 eV, and without phonons nothing is absorbed between the two.", "The transition across r²SCAN's least direct gap, at M, is weak: its Kane energy 2|p|²/m is 0.95 eV, as a mean over polarisations (1.4 across c and 0.00 along c). The first transition at that point whose mean Kane energy is 1 eV or more lies 2.87 eV higher.", "Some polarisation reaches 1 per μm at 1.37 eV, and at 2.14 eV all of them do, a spread of 0.76 eV. By axis, it is first reached at 1.37 eV across c and 2.14 eV along c.", "Up to 8 eV, the mean ε₂, smoothed by 0.1 eV, has peaks of 6.4 at 1.7 eV, 11 at 3.4 eV, 10 at 4.7 eV and 8.0 at 7.4 eV.", "Light of 589 nm lies above the direct gap, so the index there is the real part of a complex one, which we haven't tested and which can change fast with the wavelength. The mean index rises by 0.3643 from 656 to 486 nm, for an Abbe number of 6.5, which doesn't count, since the crystal absorbs at or near those wavelengths.", "Sunlight (AM1.5G) offers 35.7 mA/cm² above the band gap of 1.30 eV, of which a film 500 nm thick on a mirror, with no reflection at its front, absorbs 33.8 by direct transitions. With only the radiative loss of a perfect absorber with that gap, a film's efficiency would be 31.3%."]}, "run_times": {"this_property": ["HSE06 single point (12 atoms, 128 k-points): 27 s on 16 vCPUs (Intel Xeon).", "r²SCAN single point with independent-particle optics (12 atoms, 200 k-points, 118 bands, k·p interpolation between the k-points): 70 s on 4 vCPUs (Intel Xeon).", "r²SCAN single point with independent-particle optics (12 atoms, 200 k-points, 1 k-point for the optics, 47 empty bands): 19 s on 4 vCPUs (Intel Xeon).", "Together these used 13 vCPU-minutes."]}}